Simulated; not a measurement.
{"formula": "MgIn6Ga", "space_group": "P4/mmm", "property": "Bader charges", "method": {"name": "r²SCAN, with Bader's analysis of the density", "program": "our DFT code", "known_error": "In our tests on over 100 crystals, our DFT code's and VASP's mean charges of an element differed by 0.01 e in the median, and by about 0.3 e at most, in perchlorates, where our DFT code's match a calculation with all the electrons."}, "notes": ["Sites are numbered by element in the order of the structure's list, and are given only where an element's atoms differ by 0.05 e or more.", "A Bader charge is not an oxidation state: in a salt it's usually smaller, and in an alloy it also counts how the atoms share the space.", "Our own script averages the atoms' charges, and gives any maximum of the density on a bond between two like atoms of a non-metal or metalloid to those atoms.", "Electrons between the atoms, as in an electride, count as an atom's unless the density has a maximum there."], "structure": {"cell": {"a": 4.544, "c": 9.419}, "sites": [["Mg", "1a", 0, 0, 0], ["In", "1c", 0.5, 0.5, 0], ["In", "1d", 0.5, 0.5, 0.5], ["In", "4i", 0, 0.5, 0.2487], ["Ga", "1b", 0, 0, 0.5]], "relaxed_in": "r²SCAN", "starting_structure": "a calculated one from the Alexandria database"}, "values": {"mean_charges_e": {"Mg": 1.43, "In": -0.22, "Ga": -0.1}, "charges_of_unlike_sites_e": {"In1": -0.56, "In2": 0.06, "In3": -0.21}, "mean_basin_volumes_Å3": {"Mg": 8.5, "In": 27.2, "Ga": 22.5}}, "ground_state": {"method": "r²SCAN", "program": "our DFT code", "energy_above_hull_meV_per_atom": 65, "magnetic_order": "none"}, "repeats": [{"of": "Bader's analysis", "report": ["The program critic2 divided VASP's r²SCAN density of our DFT code's structure among the atoms by Bader's method.", "Bader charges, in e, as each element's mean: Mg +1.38, In −0.21 and Ga −0.10.", "Where an element's atoms differ, their charges by site are: In1 −0.53, In2 +0.06 and In3 −0.20."]}], "run_times": {"this_property": ["Our DFT code, r²SCAN single point with Bader charges (8 atoms, 486 k-points): 20 s on 4 vCPUs (AMD EPYC)."]}}